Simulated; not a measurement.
{"formula": "TaVGe4", "space_group": "C2/m", "property": "relaxed structure and formation energy", "method": {"name": "r²SCAN", "program": "dft", "known_error": "On alloys and other crystals with few anions or none in our tests, it missed measured formation enthalpies by 0.05 eV per atom and volumes by 1.5% on average. Its competing phases and elements may have used any of our builds. Put on one zero, their energies agreed within 0.13 meV per atom in nine of ten, but about one magnetic run in fifty ended in another state."}, "notes": ["A learned potential took the relaxation's first steps, and DFT finished it. No distortion of lower symmetry was looked for, except any that an order of spins or orbitals brings, so the crystal may be unstable against one.", "The values with spin–orbit coupling rest on a further run, with no atom moved. All the others leave it out.", "The hull is built from a list of measured and predicted phases of these elements, in the same method. Most of those were relaxed by a learned potential and then loosely by DFT, which in a few left the potential's cell as it was.", "In our tests the cohesive energies of 22 transition metals missed by 0.4 eV per atom on average, and a compound carries its elements' errors in proportion.", "The states at the Fermi level are averaged over about 0.1 eV.", "A label such as Ge1 counts that element's sites, in the structure's order.", "The formation energy is relative to bcc Ta, bcc V and diamond Ge.", "Our list of phases has no other structure of this formula, so none was compared."], "structure": {"cell": {"a": 8.973, "b": 3.321, "c": 6.643, "beta": 111.7}, "sites": [["Ta", "2a", 0, 0, 0], ["V", "2c", 0, 0, 0.5], ["Ge", "4i", 0.3377, 0, 0.1781], ["Ge", "4i", 0.3387, 0, 0.6603]], "relaxed_in": "r²SCAN", "before_relaxation": {"source": "a calculated one from the Alexandria database", "space_group": "C2/m", "cell": {"a": 9.065, "b": 3.344, "c": 6.686, "beta": 111.65}, "sites": [["Ta", "2a", 0, 0, 0], ["V", "2c", 0, 0, 0.5], ["Ge", "4i", 0.3372, 0, 0.1776], ["Ge", "4i", 0.3393, 0, 0.6603]]}}, "values": {"formation_energy_eV_per_atom": -0.1, "energy_above_hull_meV_per_atom": 137, "cohesive_energy_eV_per_atom": 4.79, "band_gap_eV": 0.0, "states_at_fermi_level_per_eV_per_atom": 0.33, "unenhanced_sommerfeld_coefficient_mJ_per_K2_per_mol_of_atoms": 0.77, "density_g_per_cm3": 9.43, "volume_Å3_per_atom": 15.33, "magnetic_order": "none", "formation_energy_with_spin_orbit_eV_per_atom": -0.099, "band_gap_with_spin_orbit_eV": 0.0, "states_at_fermi_level_with_spin_orbit_per_eV_per_atom": 0.32, "dimensions_of_bonding": 3, "is_polar": false, "nearest_neighbours_Å": {"V–Ge": 2.67, "Ta–Ge": 2.74}, "neighbours": {"Ta": "10 Ge (4 at 2.74, 4 at 2.75 and 2 at 2.82 Å), 2 Ta at 3.32 Å and 2 V at 3.32 Å", "V": "10 Ge (8 at 2.67 and 2 at 2.82 Å), 2 V at 3.32 Å and 2 Ta at 3.32 Å", "Ge1": "2 V at 2.67 Å, 5 Ge (1 at 2.70, 2 at 2.77 and 2 at 2.84 Å) and 3 Ta (2 at 2.75 and 1 at 2.82 Å)", "Ge2": "3 V (2 at 2.67 and 1 at 2.82 Å), 5 Ge (1 at 2.70, 2 at 2.71 and 2 at 2.77 Å) and 2 Ta at 2.74 Å"}, "lowest_mixture_of_other_formulas": [{"formula": "TaVGe", "space_group": "Pnma", "share_of_atoms": 0.5, "formation_energy_eV_per_atom": -0.473, "structure_is_by_analogy": true}, {"formula": "Ge", "share_of_atoms": 0.5}], "energy_above_that_mixture_meV_per_atom": 137}, "notes_on_the_results": {"notes": ["No lower state came from starting with parallel or opposed spins."]}, "run_times": {"relaxation_and_ground_state": ["The learned potential PET-OMat, first guess at the structure, which DFT may not use (6 atoms): 10 s on 4 vCPUs (AMD EPYC).", "r²SCAN single point, 8 runs (6 atoms): from 11 s (120 k-points, spin-polarised) to 23 s (450 k-points, spin-polarised, light settings) on 4 vCPUs (AMD EPYC), summing to 2.2 min.", "r²SCAN single point, 4 runs (12 atoms, spin-polarised, light settings): from 12 s (242 k-points) to 22 s (200 k-points) on 16 vCPUs (AMD EPYC), summing to 64 s.", "r²SCAN relaxation, 2 runs (6 atoms): 9 s (480 k-points, 5 steps) and 11 s (972 k-points, 3 steps) on 16 vCPUs (AMD EPYC).", "r²SCAN single point with band energies (6 atoms, 480 k-points, bands at 614 k-points): 10 s on 16 vCPUs (AMD EPYC).", "r²SCAN single point with density of states (6 atoms, 240 k-points, 1,920-point k-mesh for the density of states): 11 s on 16 vCPUs (AMD EPYC).", "r²SCAN+SOC single point with density of states (6 atoms, 240 k-points, 1,920-point k-mesh for the density of states): 26 s on 16 vCPUs (AMD EPYC).", "Together these used 44 vCPU-minutes."]}}